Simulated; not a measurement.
{"formula": "MgSnAsP", "space_group": "I2_12_12_1", "property": "point defect", "of": {"defect": "P on As's site"}, "method": {"name": "r²SCAN+rVV10 supercell at one k-point, searched from several starting structures in PBEsol, corrected for its size, and set against HSE06's band edges", "program": "VASP 6.6.1, with our DFT code for the band edges and the permittivity, and pydefect 0.10.1 for the correction", "known_error": "This sort of defect wasn't checked systematically, but donors' levels deeper than 0.1 eV were 0.4 eV from measured ones on average, and anion vacancies' 0.6 eV; formation energies were 0.5 eV off for Schottky and Frenkel pairs, nearly all in halides, and a like calculation of neutral oxygen vacancies was 0.8 eV off."}, "notes": ["Charges from +2 to −2 were calculated, in a supercell of 48 atoms whose images lie 11.1 Å apart. There, at one mean-value k-point, away from Γ, VASP relaxed 15 defect structures with PBEsol, and then, with r²SCAN+rVV10, the best at each charge that the defect held. A relaxation stops, often at its first step in the second functional, once it is predicted to gain under 4 meV more in the first or 8 meV in the second, and that gain is counted. One that runs out of steps may have up to 50 meV left. The size correction (after Kumagai and Oba) uses a static permittivity of 10.9 to 11.8 by axis.", "The remaining notes are on the crystal's structure and ground state.", "The gap in r²SCAN+rVV10 is typically 20 to 30% too narrow, by our tests."], "caution": "Some of these results are doubtful; see the notes after them.", "values": {"host_band_gap_eV": 1.71, "stable_charges": [0], "transition_levels": [], "formation_energy_with_fermi_level_at_valence_band_top_eV": {"+2": 0.74, "0": 0.05, "-1": 2.47}, "formation_energy_with_fermi_level_in_mid_gap_eV": 0.05, "growth_for_these_energies": {"favours_the_defect": "most", "chemical_potentials_from_elements_at_0_K_eV": {"P": -0.19, "As": -0.18}, "in_equilibrium_with": ["solid Sn₄As₃ from the Materials Project", "solid Mg₃P₂ from the Materials Project", "solid MgP₄ from the Materials Project"]}}, "structure": {"cell": {"a": 5.934, "b": 6.011, "c": 11.674}, "sites": [["Mg", "4c", 0, 0.25, 0.1169], ["Sn", "4c", 0, 0.25, 0.6235], ["As", "4a", 0.7562, 0, 0.25], ["P", "4b", 0.25, 0.9916, 0]], "relaxed_in": "r²SCAN+rVV10", "starting_structure": "a calculated one from the Open Quantum Materials Database"}, "ground_state": {"method": "r²SCAN+rVV10", "program": "our DFT code", "energy_above_hull_meV_per_atom": 3, "magnetic_order": "none"}, "notes_on_the_results": {"notes": ["Aligned by the mean electrostatic potential, HSE06's valence-band top lies 0.22 eV below r²SCAN+rVV10's, and its conduction-band bottom 0.11 eV above r²SCAN+rVV10's, whose gap is 1.38 eV with the supercell's settings. These values leave out spin–orbit coupling, which narrows the ground state's gap by 0.04 eV. Unless it is said below, a deep level stays put while those edges move, so its depth changes by that edge's shift.", "The defect is neutral at every Fermi level, with no level in the gap. No positive state was found to be stable in the gap (though the crossing (+2/0) lies only 0.34 eV inside the valence band).", "At a charge of 0, it has 2 Sn at 2.53 Å and 2 Mg at 2.54 Å, where As had 2 Mg at 2.60 Å and 2 Sn at 2.60 Å.", "At a charge of +2 it or the atoms near it can rearrange, but the best such structure that was found misses being stable by 0.69 eV where it comes nearest: it has 2 Sn at 2.49 Å and 2 Mg at 2.52 Å, where As had 2 Mg at 2.60 Å and 2 Sn at 2.60 Å, and 2 P atoms have moved 1.0 Å towards the defect's site.", "These energies put the crystal 3 meV per atom above its competing phases of other formulas, which is within the functional's error, so it is taken as level with them, which narrows the chemical potentials' range or fixes them.", "With the Fermi level at the valence-band top, the formation energy is 4.74 eV at a charge of −2. By these runs that charge is never stable, and in a larger cell the defect may not keep it.", "At a charge of −1, where it isn't stable, the last carriers may be the band's own, which only so small a cell holds near the defect. An electron that might trap itself beside it wasn't sought. Only the nearest neighbours are listed, so longer bonds may be left out."]}, "run_times": {"this_property": ["Our DFT code, r²SCAN single point, 2 runs (8 atoms): 4 s (48 k-points) and 14 s (200 k-points) on 4 vCPUs.", "Our DFT code, r²SCAN single point with band energies, 3 runs (8 atoms): from 5 s (5×5×5 k-mesh, bands at 4 k-points) to 22 s (48 k-points, bands at 76 k-points) on 4 vCPUs, summing to 41 s.", "Our DFT code, HSE06 single point with band energies (8 atoms, 75 k-points, bands at 3 k-points): 69 s on 16 vCPUs (AMD EPYC).", "Our DFT code, r²SCAN DFPT Γ-point phonons, permittivity and Born charges with their ground state (8 atoms, 135 k-points, 540-point k-mesh for the density and further k-points of its own for the field's response): 82 s on 16 vCPUs (AMD EPYC).", "pydefect, finite-size charge corrections, 16 runs: 2 to 3 s each on 4 vCPUs, summing to 42 s.", "Its runs, timed or not, include those on the perfect crystal, and any on an element, but not those behind its hull of competing phases."]}}